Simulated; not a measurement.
{"formula": "Bi3In3S8", "space_group": "R-3m", "property": "relaxed structure and formation energy", "method": {"name": "r²SCAN+rVV10", "program": "dft", "known_error": "On compounds with a large volume per atom in our tests, it missed measured formation enthalpies by 0.06 eV per atom and volumes by 1.7% on average. Its competing phases and elements may have used any of our builds. Put on one zero, their energies agreed within 0.13 meV per atom in nine of ten, but about one magnetic run in fifty ended in another state."}, "notes": ["DFT took every step of the relaxation. No distortion of lower symmetry was looked for, except any that an order of spins or orbitals brings, so the crystal may be unstable against one.", "The values with spin–orbit coupling rest on a further run, with no atom moved. All the others leave it out. In our tests on four compounds of Pb, formation energies lay 0.12 eV per atom below measured enthalpies on average without the coupling, and 0.03 below with it.", "The hull is built from a list of measured and predicted phases of these elements, in the same method. Most of those were relaxed by a learned potential and then loosely by DFT, which in a few left the potential's cell as it was.", "Without spin–orbit coupling, which lowers free atoms of Tl, Pb, Bi and Po, the cohesive energy is too high.", "The states at the Fermi level are averaged over about 0.1 eV.", "A label such as In1 counts that element's sites, in the structure's order.", "The formation energy is relative to rhombohedral Bi, fcc In and orthorhombic S₈.", "Our list of phases has no other structure of this formula, so none was compared."], "caution": "Some of these results are doubtful; see the notes after them.", "structure": {"cell": {"a": 8.145, "c": 19.346}, "sites": [["Bi", "9d", 0.5, 0, 0.5], ["In", "3a", 0, 0, 0], ["In", "6c", 0, 0, 0.3817], ["S", "6c", 0, 0, 0.2487], ["S", "18h", 0.1568, 0.8432, 0.0806]], "relaxed_in": "r²SCAN+rVV10", "before_relaxation": {"source": "a calculated one from the Alexandria database", "space_group": "R-3m", "cell": {"a": 8.223, "c": 19.74}, "sites": [["Bi", "9d", 0.5, 0, 0.5], ["In", "3a", 0, 0, 0], ["In", "6c", 0, 0, 0.38], ["S", "6c", 0, 0, 0.2471], ["S", "18h", 0.1556, 0.8444, 0.081]]}}, "values": {"formation_energy_eV_per_atom": -0.487, "energy_above_hull_meV_per_atom": 125, "cohesive_energy_eV_per_atom": 3.36, "band_gap_eV": 0.0, "states_at_fermi_level_per_eV_per_atom": 0.22, "unenhanced_sommerfeld_coefficient_mJ_per_K2_per_mol_of_atoms": 0.51, "density_g_per_cm3": 5.5, "volume_Å3_per_atom": 26.47, "magnetic_order": "none", "formation_energy_with_spin_orbit_eV_per_atom": -0.422, "band_gap_with_spin_orbit_eV": 0.0, "states_at_fermi_level_with_spin_orbit_per_eV_per_atom": 0.32, "dimensions_of_bonding": 3, "is_polar": false, "nearest_neighbours_Å": {"In–S": 2.57, "Bi–S": 2.83}, "neighbours": {"Bi": "6 S (4 at 2.83 and 2 at 2.84 Å) [BiS₆ octahedron, angles 85 to 95°]", "In1": "6 S at 2.71 Å [InS₆ octahedron]", "In2": "4 S at 2.57 Å [InS₄ tetrahedron, angles 104 to 114°]", "S1": "1 In at 2.57 Å and 3 Bi at 2.84 Å", "S2": "2 In at 2.57 and 2.71 Å and 2 Bi at 2.83 Å"}, "shortest_distances_of_other_pairs_Å": {"Bi–In": 3.99}, "lowest_mixture_of_other_formulas": [{"formula": "Bi3In4S10", "space_group": "P1", "share_of_atoms": 0.607, "formation_energy_eV_per_atom": -0.64, "structure_is_from": "the Materials Project"}, {"formula": "BiInS3", "space_group": "Pnma", "share_of_atoms": 0.357, "formation_energy_eV_per_atom": -0.623, "structure_is_by_analogy": true}, {"formula": "Bi", "share_of_atoms": 0.036}], "energy_above_that_mixture_meV_per_atom": 125}, "notes_on_the_results": {"notes": ["Through its 6 S, Bi shares edges with 4 Bi and 2 In, and corners with 6 In. Through its 6 S, In1 shares edges with 6 Bi, and corners with 6 In (In–S–In 131°). Through its 4 S, In2 shares corners with 9 Bi and 3 In (In–S–In 131°).", "Started from a learned potential's guess instead, DFT relaxes the crystal into another form, which isn't clearly lower.", "No moments survive from a start with parallel spins.", "Its electrons could fill whole bands, but these overlap the next by at least 1.94 eV."]}, "run_times": {"relaxation_and_ground_state": ["The learned potential PET-MAD, first guess at the structure, which DFT may not use (14 atoms): 18 s on 4 vCPUs (AMD EPYC).", "r²SCAN+rVV10 single point, 4 runs (14 atoms): from 5 s (108 k-points, light settings) to 14 s (3×3×3 k-mesh, spin-polarised) on 4 vCPUs, summing to 35 s.", "r²SCAN+rVV10 single point, 4 runs (14 atoms): from 6 s (108 k-points, spin-polarised, light settings) to 8 s (7×7×7 k-mesh) on 16 vCPUs (AMD EPYC), summing to 28 s.", "r²SCAN+rVV10 relaxation, 3 runs (14 atoms): from 6 s (50 k-points, 4 steps) to 13 s (5×5×5 k-mesh, 5 steps) on 16 vCPUs, summing to 25 s.", "r²SCAN+rVV10 single point with band energies (14 atoms, 5×5×5 k-mesh, bands at 91 k-points): 8 s on 16 vCPUs (AMD EPYC).", "r²SCAN+rVV10 single point with density of states (14 atoms, 4×4×4 k-mesh, 8×8×8 k-mesh for the density of states): 7 s on 16 vCPUs (AMD EPYC).", "r²SCAN+rVV10+SOC single point with density of states (14 atoms, 4×4×4 k-mesh, 8×8×8 k-mesh for the density of states): 20 s on 16 vCPUs (AMD EPYC).", "Together these used 27 vCPU-minutes."]}}